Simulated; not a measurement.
{"formula": "Ca2CrVO7", "space_group": "Cm", "property": "orbital make-up of the electronic states", "method": {"name": "r²SCAN+U (U = 1 eV on Cr and 1 eV on V), with Löwdin's projections of the states", "program": "our DFT code", "known_error": "In our tests on eleven compounds of Cr to Ni, VASP's U, which acts on other orbitals than our DFT code's, gave the d states 1 to 9 points more of the valence edge, in one made the lowest empty state another band's, and moved the d states' centre up by up to 0.4 eV and the anion's p down by up to 0.6 in the five where those were compared, while another choice of orbitals often changes a share by 10 to 60% of itself."}, "notes": ["Our DFT code projects the states on free atoms' orbitals, made orthogonal by Löwdin's method, and our own script averages over energy, so counts and shares are approximate.", "A shell's centre is the mean energy of the middle 80% of its filled states, over all its element's atoms, and its marks are the means around their 10% and 90% points. Its count includes its share of the bonds, so a formally empty shell has one too.", "What a shell has below the lowest energy that is counted, as in the 2s bands of N, O and F, is left out, so its count can be short.", "Energies are from the valence-band top, and states are counted down to −12 eV. A shell may have gaps between its marks, so its centre is a mean and needn't be a level. Weight in a distant band can pull a mark far out, and the centre too.", "The U lowers the filled states of the shell that it acts on and raises the empty ones, so these figures depend on its size.", "The shares of the highest filled and the lowest empty state are means over any states that are degenerate with them. Those within 0.3 eV can differ, since a flatter band nearby can outweigh that state.", "The rest of the states lies in shells that aren't named, such as most elements' outer s, or in no orbital, as between the atoms. Most metals' empty p shells aren't projected on, so their neighbours' counts and shares take in part of that weight.", "The empty d shell of Ca is projected on for the shares, and not for the counts.", "The d shell of Ca is wide enough to take in part of the neighbours' states, so its weight in the filled states can be too high.", "The remaining notes are on the crystal's structure and ground state.", "r²SCAN+U can choose the wrong magnetic order, or give one to a crystal that really has none."], "caution": "The crystal's structure or ground state is in some doubt; see the notes after the results.", "values": {"filled_shells": {"Cr 3d": {"electrons_per_atom": 3.9, "centre_eV": -4.85, "lower_mark_eV": -5.9, "upper_mark_eV": -1.4}, "V 3d": {"electrons_per_atom": 2.9, "centre_eV": -4.68, "lower_mark_eV": -5.8, "upper_mark_eV": -3.7}, "O 2p": {"electrons_per_atom": 4.9, "centre_eV": -3.7, "lower_mark_eV": -5.4, "upper_mark_eV": -2.2}}, "shares_within_0.3_eV_of_the_valence_band_top_percent": {"Cr 3d": 45, "O 2p": 44, "Ca 3d": 3, "V 3d": 2, "the rest": 5}, "shares_within_0.3_eV_of_the_conduction_band_bottom_percent": {"Cr 3d": 52, "O 2p": 35, "V 3d": 4, "Ca 3d": 4, "the rest": 5}, "shares_of_the_highest_filled_state_percent": {"O 2p": 49, "Cr 3d": 45, "V 3d": 2, "Ca 3d": 1, "the rest": 3}, "shares_of_the_lowest_empty_state_percent": {"Cr 3d": 52, "O 2p": 31, "Ca 3d": 6, "V 3d": 6, "the rest": 5}, "other_spins_edge_below_the_valence_band_top_eV": 1.9, "other_spins_edge_above_the_conduction_band_bottom_eV": 0.74, "top_and_bottom_have_opposite_spins": false}, "structure": {"cell": {"a": 7.193, "b": 9.232, "c": 4.946, "beta": 101.7}, "sites": [["Ca", "4b", 0, 0.1969, 0], ["Cr", "2a", 0.2704, 0, 0.5884], ["V", "2a", 0.7221, 0, 0.4153], ["O", "2a", 0.1197, 0, 0.2867], ["O", "2a", 0.4969, 0, 0.5042], ["O", "2a", 0.8853, 0, 0.7145], ["O", "4b", 0.2418, 0.3495, 0.226], ["O", "4b", 0.2611, 0.1479, 0.7846]], "relaxed_in": "r²SCAN+U (U = 1 eV on Cr and 1 eV on V)", "starting_structure": "a calculated one from the Open Quantum Materials Database"}, "ground_state": {"method": "r²SCAN+U", "program": "our DFT code", "energy_above_hull_meV_per_atom": 53, "magnetic_order": "ferromagnetic", "kind_of_order_is_decided_in_this_method": false}, "notes_on_the_results": {"notes": ["The remaining notes are on the crystal's structure and ground state.", "The magnetic order is undecided, since the lowest states are too close to rank with confidence.", "The gap depends on the order: in r²SCAN+U and on the same k-points, another state, with opposed spins and no net moment, has a gap that is 0.23 eV wider.", "The electrons with a U may settle in several states, and this is the lowest that a search found in this cell.", "In our tests on oxides of tetravalent or pentavalent Cr, so narrow a gap in r²SCAN with a U was typically a quarter of HSE06's. So it may be several times too narrow, though the only one that we could set against measurement was too wide."]}, "run_times": {"this_property": ["Our DFT code, r²SCAN+U single point with density of states, 2 runs (11 atoms, 6×6×6 k-mesh, 1,200-point k-mesh for the density of states, spin-polarised): 85 s to 2.3 min each on 16 vCPUs (AMD EPYC).", "Of these, the runs added for the analysis of the shells (methods run: r²SCAN+U) used 23 vCPU-minutes.", "Of these, the runs added for the analysis of the band edges (methods run: r²SCAN+U) used 36 vCPU-minutes.", "A calculation may also rest on runs that weren't added for it."]}}